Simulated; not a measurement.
{"material": "amorphous SiO₂/largely crystalline HfO₂ with an oxide layer of 75% Y and 25% Nb", "family": "dipole layers between amorphous silica and largely crystalline hafnia", "design": {"dopant": "Nb", "codopant": "Y", "share": 75}, "added_cations_1e14_per_cm2": {"Nb": 1.81, "Y": 5.44}, "method": "Learned potentials made this structure. NEP89 quenched the two films, and PET-MAD relaxed them, and then, with every mass set to 25 u, melted the middle of the stack at 5000 K, held it at 3200 K for 4.5 ps, cooled it to 1400 K in 9 ps and then to 100 K, and relaxed it. r²SCAN at 500 eV (PAW, Γ point, dipole correction) then relaxed it for up to 12 steps, towards 0.12 eV/Å. Atoms tagged 0 stayed where the potentials put them, and those tagged 2 moved as one body. The undoped stacks' and crystalline oxides' values were calculated beforehand in the DFT code, with the same PAW files. A threshold shift is the vacuum step of a blank, which is the same stack with a layer of HfO₂, less this stack's.", "check_against_measurements": "This method missed its check: for six elements, differences between mean shifts were 0.32 V off, where 0.25 was allowed and predicting no change gives 0.44. That supports a large change's direction, and not its size. The other quantities are unchecked. No measured shift was compared for Nb. Measured with Y alone, in other stacks: −0.14 V for 0.1 nm of its oxide, and −0.22 V for 0.7 nm (Zheng et al., IEEE Transactions on Electron Devices, 2022).", "limits": "There is no silicon channel, gate metal or fixed charge, and the layer was put at the interface by hand. The potentials have no explicit long-range electrostatics. PET-MAD's energies favour large dipoles more than r²SCAN's do, so it probably exaggerates differences between layers. The slab's free faces can set its gap. The melt's height is fixed by an assumed volume for each oxide, which the added thickness mostly repeats.", "note": "This is one small glass. Its step scatters from glass to glass by 0.6 to 1.2 V, depending on the layer, so only the mean of many is a prediction. A state's shares are as the DFT code divides it among the atoms, and another division would give other shares.", "zero_of_the_shifts": "The blank only adds HfO₂ to HfO₂, which should shift nothing, yet its vacuum step lies 0.26 ± 0.05 V from that of the stack with no layer, for an unknown cause. So the zero of these shifts is unsure by about that much, and those from the blank were mostly more negative than the measured ones.", "threshold_shift_of_all_cells_V": {"mean": -0.374, "standard_error": 0.071, "cells": 128, "mean_from_the_stack_with_no_layer": -0.109}, "r2SCAN": {"vacuum_step_hafnia_less_silica_eV": -1.864, "slab_gap_eV": 2.88, "highest_filled_state_shares": {"O": 0.95, "Si": 0.04, "Hf": 0.0, "Y": 0.01, "Nb": 0.0}, "lowest_empty_state_shares": {"O": 0.31, "Si": 0.0, "Hf": 0.03, "Y": 0.02, "Nb": 0.63}, "threshold_shift_V": 0.161, "largest_force_left_eV_per_angstrom": 0.245, "dopants": {"Nb": {"effective_coordination_number": 5.08, "oxygen_bond_angstrom": 1.952, "share_of_its_oxygens_on_Si": 0.27, "share_of_its_oxygens_on_Hf": 0.55}, "Y": {"effective_coordination_number": 4.66, "oxygen_bond_angstrom": 2.221, "share_of_its_oxygens_on_Si": 0.48, "share_of_its_oxygens_on_Hf": 0.43}}, "Si_O_Si_bridges": 42, "oxygens_on_one_Si": 12, "O_O_bonds": 0}, "structure_from_the_learned_potentials": {"cell_angstrom": [10.5, 10.5, 29.0], "elements": "O O O O O Si Si Si Si O Si Si O O O O O O O O Si Si O O Si Si O O O O Si O O Si Si O O Si O O Si Si Si Si O Si O O O O O O Si Si O O O Si O O O O O Si O O O O O Si O O Hf O Hf Hf Hf Hf O O O O O O O O O O O Hf O O O O O O O O O O O O O O Hf Hf Hf O O O O O Hf Hf Hf O O O O O Hf Hf Hf Hf Hf Hf O Hf O Hf Hf O O O O O Hf Hf O O Hf O O O O Y Y O O O Nb O Y O O Y O O O O Nb O O Y O Y", "tags": "0110100111100100111001010110001111000011111110111000011100000000001110012211112111212112212221211212122112122121212112121221222211221111212221121111111111111111111111", "positions_angstrom": [[1.5, 6.109, 8.47], [10.066, 1.997, 11.921], [0.544, 10.0, 11.338], [9.453, 1.032, 5.143], [10.447, 7.92, 12.87], [4.208, 8.184, 6.148], [9.647, 2.476, 5.938], [8.315, 5.174, 13.452], [0.693, 8.368, 11.524], [3.702, 9.357, 10.261], [8.038, 4.637, 9.35], [3.072, 6.487, 8.337], [7.533, 4.379, 7.84], [5.857, 2.965, 11.988], [8.498, 3.562, 5.525], [2.8, 2.696, 7.462], [2.273, 1.696, 9.769], [1.07, 3.826, 10.774], [4.94, 7.683, 11.96], [9.347, 2.106, 7.501], [7.524, 4.675, 6.253], [10.038, 3.531, 11.278], [7.769, 8.031, 7.582], [3.921, 3.686, 10.201], [6.704, 9.218, 7.612], [0.007, 6.715, 8.834], [6.807, 5.269, 18.205], [3.265, 4.152, 5.378], [8.193, 6.123, 5.869], [9.105, 8.671, 5.342], [2.521, 2.962, 10.786], [5.421, 10.396, 16.531], [9.307, 0.62, 9.643], [2.418, 3.319, 16.168], [9.963, 10.041, 5.655], [0.976, 9.902, 5.135], [5.645, 8.907, 6.427], [2.952, 1.328, 8.327], [5.678, 0.39, 10.996], [2.81, 2.632, 12.328], [5.443, 6.41, 12.832], [3.652, 7.908, 10.947], [9.735, 0.459, 11.211], [5.322, 4.09, 10.965], [9.206, 5.795, 9.283], [2.338, 2.895, 5.906], [8.537, 10.458, 12.104], [3.668, 6.726, 9.831], [6.573, 4.758, 10.135], [3.351, 7.867, 7.502], [0.69, 3.065, 5.774], [9.98, 10.101, 7.277], [4.397, 5.188, 6.016], [4.98, 10.226, 9.755], [5.938, 9.137, 9.019], [4.721, 5.117, 12.136], [5.934, 4.643, 5.813], [2.359, 10.478, 5.75], [3.961, 5.355, 7.585], [3.424, 9.337, 5.328], [2.252, 0.192, 7.382], [2.692, 1.472, 5.156], [4.458, 0.77, 8.591], [8.807, 7.499, 6.475], [10.143, 7.243, 7.338], [4.354, 6.725, 5.401], [0.189, 7.733, 10.081], [8.874, 3.468, 10.129], [2.861, 2.072, 15.217], [9.003, 0.622, 8.058], [7.481, 0.161, 7.629], [9.043, 2.851, 16.698], [3.962, 5.007, 23.436], [5.112, 3.256, 23.861], [8.146, 5.073, 19.699], [2.643, 1.63, 19.484], [5.354, 6.824, 18.687], [0.312, 6.776, 18.233], [10.362, 3.266, 23.865], [8.06, 0.932, 14.732], [9.422, 5.133, 17.838], [9.238, 3.314, 19.552], [2.67, 3.264, 23.812], [4.342, 4.994, 18.35], [5.433, 5.007, 22.047], [6.861, 8.385, 18.25], [6.788, 3.352, 20.128], [5.432, 8.509, 22.044], [10.359, 10.265, 23.86], [5.803, 10.221, 18.508], [7.917, 10.263, 23.81], [7.959, 8.513, 21.853], [5.433, 1.51, 22.042], [2.55, 2.935, 17.754], [2.668, 10.261, 23.807], [6.789, 6.751, 20.261], [7.056, 6.089, 12.851], [2.712, 1.516, 21.852], [9.47, 4.637, 12.383], [2.71, 8.514, 21.848], [7.756, 3.843, 14.214], [5.109, 10.26, 23.857], [5.107, 6.758, 23.859], [1.321, 5.004, 18.254], [2.8, 4.907, 19.727], [1.298, 10.266, 22.334], [0.435, 10.046, 17.76], [7.961, 5.012, 21.855], [10.358, 6.762, 23.861], [1.43, 6.744, 20.152], [7.916, 6.766, 23.81], [3.916, 3.256, 20.108], [6.551, 3.26, 22.335], [8.155, 8.453, 19.758], [1.301, 3.266, 22.336], [1.807, 10.296, 20.201], [1.34, 6.643, 16.024], [7.962, 1.515, 21.854], [6.982, 10.28, 20.228], [7.919, 3.263, 23.812], [8.544, 1.339, 19.652], [3.96, 8.509, 23.433], [9.21, 8.512, 23.438], [5.396, 3.32, 18.683], [6.547, 6.759, 22.336], [9.214, 5.012, 23.439], [2.666, 6.764, 23.803], [3.965, 1.509, 23.436], [9.33, 6.823, 19.701], [6.618, 1.421, 15.941], [6.549, 10.261, 22.335], [0.182, 8.514, 22.048], [2.349, 0.31, 17.71], [1.4, 3.216, 20.12], [1.583, 8.378, 18.182], [9.445, 9.99, 19.389], [9.214, 1.515, 23.439], [2.71, 8.42, 19.825], [0.184, 1.518, 22.048], [2.711, 5.009, 21.85], [1.296, 6.763, 22.332], [7.35, 1.15, 18.064], [9.794, 8.235, 17.193], [0.182, 5.014, 22.046], [0.334, 10.438, 15.78], [10.309, 7.846, 14.969], [3.31, 0.024, 15.816], [4.22, 7.216, 16.982], [5.379, 1.441, 14.354], [4.645, 1.342, 18.838], [0.085, 3.43, 18.002], [2.247, 7.891, 11.746], [7.859, 4.633, 16.294], [0.783, 3.394, 16.044], [8.908, 6.068, 14.712], [6.794, 1.082, 12.589], [6.031, 3.195, 16.664], [3.92, 6.687, 20.066], [4.464, 8.892, 19.07], [3.194, 4.586, 15.496], [3.221, 6.817, 15.539], [0.006, 1.515, 18.456], [2.885, 8.539, 14.928], [4.247, 3.238, 13.726], [4.762, 6.427, 14.306], [9.972, 1.794, 14.927]]}, "structure_after_r2SCAN": {"cell_angstrom": [10.5, 10.5, 29.0], "elements": "O O O O O Si Si Si Si O Si Si O O O O O O O O Si Si O O Si Si O O O O Si O O Si Si O O Si O O Si Si Si Si O Si O O O O O O Si Si O O O Si O O O O O Si O O O O O Si O O Hf O Hf Hf Hf Hf O O O O O O O O O O O Hf O O O O O O O O O O O O O O Hf Hf Hf O O O O O Hf Hf Hf O O O O O Hf Hf Hf Hf Hf Hf O Hf O Hf Hf O O O O O Hf Hf O O Hf O O O O Y Y O O O Nb O Y O O Y O O O O Nb O O Y O Y", "tags": "0110100111100100111001010110001111000011111110111000011100000000001110012211112111212112212221211212122112122121212112121221222211221111212221121111111111111111111111", "positions_angstrom": [[1.5, 6.109, 8.47], [9.99, 1.904, 11.909], [0.624, 9.984, 11.376], [9.453, 1.032, 5.143], [10.396, 7.854, 12.788], [4.208, 8.184, 6.148], [9.647, 2.476, 5.938], [8.156, 5.196, 13.248], [0.685, 8.335, 11.484], [3.6, 9.316, 10.16], [8.045, 4.637, 9.335], [3.072, 6.487, 8.337], [7.533, 4.379, 7.84], [5.848, 2.867, 11.664], [8.498, 3.562, 5.525], [2.8, 2.696, 7.462], [2.266, 1.678, 9.769], [1.003, 3.749, 10.762], [4.885, 7.705, 11.9], [9.347, 2.106, 7.501], [7.524, 4.675, 6.253], [9.976, 3.443, 11.238], [7.769, 8.031, 7.582], [3.846, 3.757, 10.075], [6.704, 9.218, 7.612], [0.011, 6.709, 8.821], [6.921, 4.908, 17.899], [3.265, 4.152, 5.378], [8.193, 6.123, 5.869], [9.105, 8.671, 5.342], [2.512, 2.976, 10.746], [5.69, 10.051, 16.16], [9.401, 0.635, 9.608], [2.691, 3.032, 15.955], [9.963, 10.041, 5.655], [0.976, 9.902, 5.135], [5.645, 8.907, 6.427], [2.952, 1.328, 8.327], [5.588, 0.241, 11.009], [2.884, 2.697, 12.272], [5.461, 6.42, 12.688], [3.602, 7.894, 10.898], [9.77, 0.357, 11.154], [5.294, 4.095, 10.79], [9.247, 5.754, 9.293], [2.338, 2.895, 5.906], [8.544, 10.222, 11.885], [3.675, 6.684, 9.825], [6.57, 4.83, 10.063], [3.351, 7.867, 7.502], [0.69, 3.065, 5.774], [9.98, 10.101, 7.277], [4.397, 5.188, 6.016], [4.917, 10.163, 9.717], [5.912, 9.1, 9.001], [4.799, 5.079, 12.036], [5.934, 4.643, 5.813], [2.359, 10.478, 5.75], [3.961, 5.355, 7.585], [3.424, 9.337, 5.328], [2.252, 0.192, 7.382], [2.692, 1.472, 5.156], [4.458, 0.77, 8.591], [8.807, 7.499, 6.475], [10.143, 7.243, 7.338], [4.354, 6.725, 5.401], [0.17, 7.767, 10.037], [8.813, 3.4, 10.092], [3.175, 1.838, 14.968], [9.003, 0.622, 8.058], [7.481, 0.161, 7.629], [9.168, 2.672, 16.225], [4.158, 4.642, 23.052], [5.308, 2.891, 23.477], [8.292, 4.754, 19.374], [2.909, 1.292, 19.154], [5.513, 6.506, 18.377], [0.49, 6.418, 17.96], [10.558, 2.901, 23.481], [8.271, 0.902, 14.337], [9.501, 4.863, 17.503], [9.426, 3.026, 19.264], [2.866, 2.898, 23.428], [4.52, 4.709, 18.023], [5.629, 4.642, 21.663], [7.026, 8.02, 17.856], [6.986, 2.938, 19.742], [5.628, 8.144, 21.66], [10.555, 9.9, 23.476], [6.035, 9.862, 18.143], [8.113, 9.898, 23.426], [8.155, 8.148, 21.469], [5.629, 1.145, 21.658], [3.094, 2.689, 17.495], [2.863, 9.895, 23.423], [6.982, 6.433, 19.884], [7.093, 6.279, 12.598], [2.907, 1.15, 21.468], [9.368, 4.53, 12.332], [2.906, 8.149, 21.464], [7.274, 3.993, 13.904], [5.305, 9.894, 23.473], [5.303, 6.392, 23.476], [1.425, 4.578, 17.894], [2.976, 4.517, 19.344], [1.494, 9.9, 21.95], [0.599, 9.765, 17.589], [8.156, 4.646, 21.471], [10.554, 6.397, 23.477], [1.636, 6.363, 19.754], [8.111, 6.401, 23.426], [4.156, 2.934, 19.829], [6.747, 2.894, 21.951], [8.448, 8.105, 19.27], [1.497, 2.901, 21.952], [1.981, 9.948, 19.786], [1.285, 6.423, 15.799], [8.158, 1.15, 21.47], [7.197, 9.909, 19.833], [8.115, 2.898, 23.428], [8.687, 1.036, 19.337], [4.156, 8.143, 23.049], [9.406, 8.147, 23.054], [5.531, 2.994, 18.331], [6.743, 6.394, 21.952], [9.409, 4.647, 23.055], [2.862, 6.399, 23.419], [4.161, 1.144, 23.052], [9.536, 6.41, 19.486], [6.854, 1.138, 15.632], [6.744, 9.896, 21.951], [0.378, 8.149, 21.664], [2.463, 0.098, 17.316], [1.63, 2.821, 19.761], [1.726, 8.062, 17.84], [9.685, 9.749, 19.247], [9.41, 1.15, 23.055], [2.911, 8.065, 19.447], [0.379, 1.153, 21.664], [2.907, 4.644, 21.466], [1.492, 6.398, 21.948], [7.587, 0.8, 17.675], [9.753, 7.967, 17.316], [0.378, 4.648, 21.662], [0.208, 9.968, 15.59], [10.246, 7.703, 14.851], [3.627, -0.228, 15.473], [4.185, 6.948, 16.797], [5.585, 1.212, 14.076], [4.872, 0.963, 18.531], [0.062, 3.156, 17.609], [2.216, 7.822, 11.721], [7.856, 4.401, 15.973], [1.053, 2.914, 15.846], [8.83, 5.94, 14.562], [6.927, 1.054, 12.304], [6.15, 2.858, 16.333], [4.105, 6.354, 19.755], [4.659, 8.593, 18.752], [3.282, 4.393, 15.272], [3.224, 6.598, 15.334], [0.013, 1.245, 18.019], [2.909, 8.332, 14.752], [4.523, 3.129, 13.571], [4.824, 6.358, 14.179], [10.257, 1.403, 14.651]]}, "run_times": ["melt and quench of 2 cells with the learned potential PET-MAD, 64 runs (166 atoms): 2,129 to 5,341 s each on 4 vCPUs (AMD EPYC, Intel Xeon).", "r²SCAN relaxation, 128 runs (166 atoms): 112 to 781 s each on 16 vCPUs (AMD EPYC, Intel Xeon).", "HSE06 single point, 4 runs (166 atoms): 390 to 720 s each on 16 vCPUs (AMD EPYC, Intel Xeon)."]}